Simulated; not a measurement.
{"title": "On HfF₄(100), one Hf atom takes 4 CH₃COO in exchange for the surface's halide", "sort": "ligand exchange", "process": "A model of a step in thermal atomic layer etching. Materials and reagents are varied systematically, so this pair needn't be a known or workable etch.", "surface": "HfF₄(100). The reacting atom is one of the top Hf atoms, chosen for its low coordination. It starts with 6 F as neighbours, of which 1 F is terminal.", "notation": "Each energy is that of its equation's right side less the left, so it's negative where energy is released. What isn't in square brackets is a gas.", "series": [{"series": "On fluorides and fluorinated surfaces, a metal atom takes 4 CH₃COO in exchange for the surface's halide", "what_changes": "the surface", "here": "HfF₄(100)"}, {"series": "On HfF₄(100), one Hf atom takes 4 of an anionic ligand in exchange for the surface's halide", "what_changes": "the ligand", "here": "CH₃COO"}, {"series": "On HfF₄(100), one Hf atom takes one CH₃COO after another", "what_changes": "their number", "here": 4}, {"series": "On fluorides and fluorinated surfaces, a metal atom takes as many CH₃COO as its valence", "what_changes": "the surface", "here": "HfF₄(100)"}], "method": {"slab": "The slab was cut from the crystal, at r²SCAN+rVV10's lattice, as a stoichiometric and nonpolar one whose ending the learned potential PET-MAD chose. Both its sides were relaxed in r²SCAN+rVV10 before its lowest atoms were held. For this record DFT relaxed all but the 54 held atoms of the slab's 160 (Hf₃₂F₁₂₈), in a periodic cell of 12.51 by 12.51 Å at 104° (1.52 nm²) that is 32.5 Å high.", "dft": "Plane-wave PAW DFT in our DFT code, with a cutoff of 570 eV (around which the plane waves fade out), the Γ point alone, Gaussian smearing of 0.02 eV and a dipole correction. Each gas is one molecule in a box, at the same cutoff. Structures were converged on r²SCAN+rVV10's own forces, to 0.03 eV/Å unless a doubt says otherwise, by our optimiser, in which a learned potential only chooses the next point. Each energy is then a single point with a search for lower electronic states, magnetic ones included. The values in HSE06-D3(BJ), rev-vdW-DF2, RPBE and ωB97M-V are such single points on r²SCAN+rVV10's structures, and not those methods' own minima or saddles. RPBE has no dispersion term, so can put a state that dispersion binds, as it does a large adsorbed molecule, far too high.", "search": "Each changed surface was searched with the potential PET-MAD-S 1.6, learned from r²SCAN without spin, with D3(BJ) added, in 432 to 480 relaxations from random starts, short hot dynamics, ligands placed anew and hops of anions. Only forms in which every ligand is whole and bonded to the reacting atom, and no other metal atom has moved by over 1.6 Å, were counted. Those counts include a deeper search, from new starts and with more moves of anions, for the surface with 3 CH₃COO on its Hf atom and 3 F fewer, the surface with 4 CH₃COO on its Hf atom and 4 F fewer and the surface without its Hf atom and 4 F. The vacancy was also searched without the limit on moves, which gained 0.1 eV at most. More starts were then made from these states' forms and their relatives' (with other ligands, or more or fewer, on this slab or a like one), and most were first relaxed and ranked with a second learned potential. Such a start led DFT to the given form of [the surface with 4 CH₃COO on its Hf atom and 4 F fewer]. This record's counts and times leave out that ranking, and the starts that weren't kept. Molecules' shapes and spins were searched with the learned potential OrbMol-v2. DFT relaxed the lowest one or few of each, and its own lowest is given. A lower form may exist.", "crystal": "The bulk crystal is HfF₄ in the space group C2/c, relaxed in r²SCAN+rVV10, with a 3×3×4 mesh of k-points."}, "known_errors": ["This sort missed our check against the temperatures at which chlorosilanes and TiCl₄ begin to etch fluoride powders, which tests only an order. Over 17 cases, the energy of an atom's whole removal from one flat face in r²SCAN+rVV10 put 28 of 38 like pairs (74%) in the measured order, where the mark was 75% and chance gives 50%. Those cases rest on seven slabs, and no other ligand or sort of surface was tested.", "A search with twice the effort and another seed led DFT to a form of one of the changed surfaces over 0.1 eV lower in 11 of 46 repeated cases (by up to 1.33 eV). Those repeats were made without any deeper search. On halides, slabs with 1.5 to 2.1 times the atoms changed 12 cases' energies by 0.076 eV on average (2.1% of their mean size), and by at most 0.22. VASP, on the same structures and where it found the same total moments, changed 26 cases' energies by 0.035 eV on average (1.3% of their mean size), and by at most 0.18. A finer k-mesh changed 24 cases' energies by 0.007 eV on average (0.2% of their mean size), and by at most 0.08.", "With two or more ligands on the atom, one search alone can miss a far lower form. ", "Molecules and crystals passed our check of the changes between like cases, against measured or tabulated enthalpies, which include the vibrations that these energies lack. r²SCAN+rVV10's mean errors, with their shares of the enthalpies' mean size, were 0.17 eV (5%) for 19 sublimations of halides, 0.10 eV (9%) for 13 gaseous dimers and adducts, 0.31 eV (33%) for 9 gas reactions that each exchange two to four F for Cl (half of it from InF₃ alone) and 0.33 eV (35%) for 4 reactions that form gaseous acetylacetonates. In the first two groups its values mostly lie above the enthalpies. On r²SCAN+rVV10's structures the four shares were 4, 8, 50 and 52% in HSE06-D3(BJ); 11, 10, 39 and 46% in rev-vdW-DF2; 43, 42, 41 and 53% in RPBE; 4, 5, 35 and 24% in ωB97M-V.", "Energies are electronic ones, extrapolated to no smearing, with no zero-point, thermal or entropy terms and no spin–orbit coupling. They hold for this slab and coverage, and the slab's size wasn't varied for this case.", "These are differences between minima. No barrier was calculated, nor any decomposition of the ligands, and each gas is the one written molecule, though some would condense or form larger ones."], "values": [{"quantity": "energy to take up the last ligand from its acid", "definition": "[the surface with 3 CH₃COO on its Hf atom and 3 F fewer] + CH₃COOH → [the surface with 4 CH₃COO on its Hf atom and 4 F fewer] + HF", "eV": {"r²SCAN+rVV10": 0.85, "HSE06-D3(BJ)": 0.97, "rev-vdW-DF2": 0.9, "RPBE": 1.59, "ωB97M-V": 0.74}, "agreement": "The 4 methods with dispersion agree on the sign, and span 0.23 eV, or 27% of r²SCAN+rVV10's value. RPBE, without dispersion, has the same sign as r²SCAN+rVV10."}, {"quantity": "energy for the atom to leave with its ligands", "definition": "[the surface with 4 CH₃COO on its Hf atom and 4 F fewer] → [the surface without its Hf atom and 4 F] + Hf(CH₃COO)₄", "eV": {"r²SCAN+rVV10": 4.78, "HSE06-D3(BJ)": 4.25, "rev-vdW-DF2": 3.55, "RPBE": -0.3, "ωB97M-V": 5.03}, "agreement": "The 4 methods with dispersion agree on the sign, and span 1.48 eV, or 31% of r²SCAN+rVV10's value. RPBE, without dispersion, has the opposite sign to r²SCAN+rVV10."}, {"quantity": "energy for the atom to leave as its plain halide", "definition": "[the starting surface] → [the surface without its Hf atom and 4 F] + HfF₄", "eV": {"r²SCAN+rVV10": 3.65, "HSE06-D3(BJ)": 3.23, "rev-vdW-DF2": 2.69, "RPBE": 0.81, "ωB97M-V": 3.69}, "agreement": "The 4 methods with dispersion agree on the sign, and span 1.00 eV, or 27% of r²SCAN+rVV10's value. RPBE, without dispersion, has the same sign as r²SCAN+rVV10."}, {"quantity": "energy of the whole removal from this site", "definition": "[the starting surface] + 4 CH₃COOH → [the surface without its Hf atom and 4 F] + Hf(CH₃COO)₄ + 4 HF", "eV": {"r²SCAN+rVV10": 3.88, "HSE06-D3(BJ)": 3.58, "rev-vdW-DF2": 3.24, "RPBE": 2.21, "ωB97M-V": 3.82}, "agreement": "The 4 methods with dispersion agree on the sign, and span 0.64 eV, or 16% of r²SCAN+rVV10's value. RPBE, without dispersion, has the same sign as r²SCAN+rVV10."}, {"quantity": "energy of the whole removal from the bulk crystal", "definition": "[one Hf atom's share of the bulk crystal] + 4 CH₃COOH → Hf(CH₃COO)₄ + 4 HF", "eV": {"r²SCAN+rVV10": 2.96, "HSE06-D3(BJ)": 2.74, "rev-vdW-DF2": 2.52, "RPBE": 1.89, "ωB97M-V": 2.9}, "agreement": "The 4 methods with dispersion agree on the sign, and span 0.44 eV, or 15% of r²SCAN+rVV10's value. RPBE, without dispersion, has the same sign as r²SCAN+rVV10."}], "notes": ["In the search for the surface with 4 CH₃COO on its Hf atom and 4 F fewer, the learned potential met a form 0.88 eV below the given one, in which a ligand was no longer bonded to the reacting atom, and which DFT didn't calculate. That form was passed over, so the state may be metastable."], "states": {"about": "All of these are r²SCAN+rVV10's, unless a key names another method. An atom's number is its place in the cell, and a bonded neighbour is any atom within about 1.3 times the sum of the covalent radii. A slab's gap and edges are those of the whole thin slab at its k-points, surface states and underside included, so they aren't the material's own. Where a molecule has no bound empty level, its LUMO is a state of its box. The dipole is the whole cell's, and is positive where its positive end is on top. Numbers differ from state to state. Positions are those of the reacting atom, its ligands and their bonded neighbours, or of the atoms around a vacancy, with the vacuum along +z.", "each": [{"state": "the starting surface", "formula": "Hf₃₂F₁₂₈", "bonded_neighbours_Å": {"Hf30": "F148 1.87, F128 2.01, F134 2.02, F117 2.02, F139 2.04, F109 2.11"}, "bonds_that_tie_it_to_the_surface_Å": {"Hf30": [2.01, 2.02, 2.02, 2.04, 2.11]}, "bader_charges_e": {"Hf30": 2.91}, "gap_eV": {"r²SCAN+rVV10": 6.05, "HSE06-D3(BJ)": 7.61}, "band_edges_from_the_vacuum_eV": {"r²SCAN+rVV10": {"highest_filled": -10.83, "lowest_empty": -4.78}, "HSE06-D3(BJ)": {"highest_filled": -11.99, "lowest_empty": -4.38}}, "dipole_e_Å": 0.0, "positions_Å": "Hf30 4.20 6.51 17.83; F109 5.38 6.00 16.17; F117 4.10 4.52 18.15; F128 5.95 7.34 18.35; F134 3.69 8.34 17.14; F139 2.76 6.08 16.46; F148 3.32 6.80 19.46"}, {"state": "the surface with 3 CH₃COO on its Hf atom and 3 F fewer", "formula": "Hf₃₂C₆H₉O₆F₁₂₅", "other_starts_relaxed_by_dft_lie_higher_by_eV": [0.33, 0.49], "bonded_neighbours_Å": {"Hf30": "F132 2.07, F116 2.11, F127 2.12, F109 2.13, F137 2.14, O158 2.09, O168 2.11, O175 2.18"}, "bonds_that_tie_it_to_the_surface_Å": {"Hf30": [2.07, 2.11, 2.12, 2.13, 2.14]}, "ligands'_bonds_to_metal_atoms_Å": ["CH₃COO: O158–Hf30 2.09, O161–Hf21 2.11", "CH₃COO: O165–Hf24 2.12, O168–Hf30 2.11", "CH₃COO: O172–Hf29 2.03, O175–Hf30 2.18"], "rise_from_its_starting_place_Å": 0.07, "bader_charges_e": {"Hf30": 2.93, "O158": -1.27, "O161": -1.27, "O165": -1.28, "O168": -1.27, "O172": -1.27, "O175": -1.25, "sum over the ligands": -1.93}, "gap_eV": {"r²SCAN+rVV10": 4.8, "HSE06-D3(BJ)": 6.21}, "dipole_e_Å": 1.34}, {"state": "the surface with 4 CH₃COO on its Hf atom and 4 F fewer", "formula": "Hf₃₂C₈H₁₂O₈F₁₂₄", "other_starts_relaxed_by_dft_lie_higher_by_eV": [0.06, 0.2, 0.24, 0.41], "bonded_neighbours_Å": {"Hf30": "F134 2.12, F117 2.12, F128 2.19, F139 2.20, F109 2.26, O160 2.14, O164 2.17, O181 2.24, O171 2.32"}, "bonds_that_tie_it_to_the_surface_Å": {"Hf30": [2.12, 2.12, 2.19, 2.2, 2.26]}, "ligands'_bonds_to_metal_atoms_Å": ["CH₃COO: O157–Hf21 2.09, O160–Hf30 2.14", "CH₃COO: O164–Hf30 2.17, O167–Hf29 2.05", "CH₃COO: O171–Hf30 2.32, O174–Hf32 2.06", "CH₃COO: O178–Hf24 2.09, O181–Hf30 2.24"], "rise_from_its_starting_place_Å": 0.23, "bader_charges_e": {"Hf30": 2.94, "O157": -1.27, "O160": -1.27, "O164": -1.26, "O167": -1.27, "O171": -1.26, "O174": -1.25, "O178": -1.27, "O181": -1.24, "sum over the ligands": -2.63}, "gap_eV": {"r²SCAN+rVV10": 4.55, "HSE06-D3(BJ)": 5.93}, "band_edges_from_the_vacuum_eV": {"r²SCAN+rVV10": {"highest_filled": -7.28, "lowest_empty": -2.73}, "HSE06-D3(BJ)": {"highest_filled": -8.2, "lowest_empty": -2.27}}, "dipole_e_Å": 1.72, "positions_Å": "Hf21 7.61 8.70 17.85; Hf24 3.00 2.69 17.85; Hf29 2.65 10.12 16.91; Hf30 4.14 6.54 18.06; Hf32 -0.89 8.05 16.95; F109 5.50 6.04 16.33; F117 4.13 4.44 17.79; F128 5.69 8.06 17.72; F134 3.43 8.23 17.00; F139 2.91 5.99 16.33; O157 7.87 6.93 18.92; C158 7.12 6.00 19.36; C159 7.70 5.02 20.32; O160 5.92 5.85 19.02; H161 8.76 5.19 20.47; H162 7.16 5.11 21.26; H163 7.53 4.01 19.96; O164 4.06 8.05 19.62; C165 3.75 9.25 19.76; C166 4.16 9.96 21.01; O167 3.10 9.95 18.90; H168 4.30 9.26 21.82; H169 5.13 10.43 20.79; H170 3.45 10.75 21.26; O171 1.88 6.82 18.49; C172 0.96 7.17 19.24; C173 1.11 7.34 20.72; O174 -0.23 7.43 18.79; H175 0.78 8.35 20.99; H176 2.13 7.17 21.05; H177 0.43 6.65 21.22; O178 2.19 3.94 19.31; C179 2.84 4.58 20.22; C180 2.69 4.08 21.62; O181 3.58 5.56 19.99; H182 3.20 4.72 22.33; H183 3.10 3.07 21.66; H184 1.63 3.99 21.85"}, {"state": "CH₃COOH", "formula": "C₂H₄O₂", "bonded_neighbours_Å": {"H1": "O2 0.97"}, "bader_charges_e": {"H1": 0.59, "O5": -1.23}}, {"state": "HF", "formula": "HF", "bonded_neighbours_Å": {"H1": "F2 0.92"}, "bader_charges_e": {"H1": 0.72, "F2": -0.72}}, {"state": "the surface without its Hf atom and 4 F", "formula": "Hf₃₁F₁₂₄", "other_starts_relaxed_by_dft_lie_higher_by_eV": [0.05, 0.13, 0.31], "bonded_neighbours_Å": {"F136": "Hf30 1.91", "F115": "Hf24 1.88", "Hf21": "F126 1.88, F138 1.89, F108 2.01, F109 2.11, F125 2.13, F112 2.14", "Hf24": "F115 1.88, F140 1.89, F141 2.03, F116 2.07, F121 2.11, F130 2.13", "Hf29": "F143 1.86, F129 2.03, F123 2.05, F128 2.06, F127 2.06, F137 2.08", "Hf22": "F52 2.02, F50 2.03, F112 2.04, F53 2.04, F45 2.08, F118 2.08, F111 2.09", "F126": "Hf21 1.88", "Hf25": "F139 1.88, F131 1.91, F122 2.13, F141 2.14, F117 2.15, F114 2.16, F108 2.20"}, "gap_eV": {"r²SCAN+rVV10": 5.8, "HSE06-D3(BJ)": 7.39}, "dipole_e_Å": -0.1, "positions_Å": "Hf21 -1.84 -3.47 17.81; Hf22 -2.16 -6.42 15.01; Hf24 2.93 2.53 17.92; Hf25 -0.41 0.39 17.89; Hf29 2.57 10.26 16.90; F115 2.97 4.06 19.01; F126 -1.27 -4.56 19.22; F136 2.88 6.15 16.21"}, {"state": "Hf(CH₃COO)₄", "formula": "HfC₈H₁₂O₈", "bonded_neighbours_Å": {"Hf1": "8 O at 2.19 to 2.20, C24 2.56, C3 2.56, C17 2.56, C10 2.56"}, "bader_charges_e": {"Hf1": 2.75, "O2": -1.23, "O5": -1.25, "O9": -1.23, "O12": -1.25, "O16": -1.25, "O19": -1.23, "O23": -1.25, "O26": -1.24}, "homo_lumo_gap_eV": {"r²SCAN+rVV10": 5.31, "HSE06-D3(BJ)": 6.68}, "positions_Å": "Hf1 10.14 10.74 9.04; O2 9.02 11.49 7.31; C3 8.98 12.65 7.80; C4 8.26 13.76 7.12; O5 9.54 12.84 8.94; H6 8.78 14.70 7.29; H7 7.26 13.84 7.55; H8 8.16 13.55 6.05; O9 9.60 10.96 11.16; C10 8.44 10.50 10.94; C11 7.44 10.32 12.03; O12 8.15 10.16 9.74; H13 7.29 9.26 12.19; H14 6.49 10.75 11.72; H15 7.79 10.78 12.95; O16 11.87 11.12 7.76; C17 12.54 11.58 8.75; C18 13.92 12.10 8.55; O19 11.99 11.59 9.88; H20 13.84 13.16 8.28; H21 14.42 11.58 7.74; H22 14.49 12.03 9.48; O23 11.01 8.85 9.74; C24 10.61 8.25 8.68; C25 10.93 6.81 8.46; O26 9.97 8.92 7.83; H27 11.80 6.76 7.80; H28 11.17 6.32 9.39; H29 10.10 6.33 7.95"}, {"state": "HfF₄", "formula": "HfF₄", "bonded_neighbours_Å": {"Hf1": "F5 1.89, F2 1.89, F4 1.89, F3 1.89"}, "bader_charges_e": {"Hf1": 2.78, "F5": -0.69}}]}, "run_times": ["r²SCAN+rVV10 relaxation in our DFT code, with the learned potential PET-MAD choosing the steps, 17 runs (155 to 184 atoms): 59 to 521 s each on 16 vCPUs (AMD EPYC, AMD EPYC 9755, Intel Xeon).", "r²SCAN+rVV10 single point in our DFT code, with a search for lower electronic states, 17 runs (155 to 184 atoms): 144 to 717 s each on 16 vCPUs (AMD EPYC, AMD EPYC 9755, Intel Xeon, Intel Xeon Platinum 8259CL).", "search for low forms with the learned potential PET-MAD and D3(BJ), 9 runs (155 to 184 atoms): 1,675 to 6,764 s each on 16 vCPUs (AMD EPYC, Intel Xeon).", "search for low forms with the learned potential PET-MAD and D3(BJ), 3 runs (155 to 160 atoms): 2,916 to 3,122 s each on 32 vCPUs (AMD EPYC).", "rev-vdW-DF2 single point in our DFT code, with a search for lower electronic states, 5 runs (155 to 184 atoms): 68 to 249 s each on 16 vCPUs (AMD EPYC, AMD EPYC 9755).", "RPBE single point in our DFT code, with a search for lower electronic states, 5 runs (155 to 184 atoms): 55 to 213 s each on 16 vCPUs (AMD EPYC, AMD EPYC 9755).", "HSE06-D3(BJ) single point in our DFT code, with a search for lower electronic states, 2 runs (155 to 160 atoms): 26 to 29 s each on one H200.", "ωB97M-V single point in our DFT code, with a search for lower electronic states, 2 runs (155 to 160 atoms): 72 to 75 s each on one H200.", "HSE06-D3(BJ) single point in our DFT code, with a search for lower electronic states, 3 runs (155 to 184 atoms): 26 to 31 s each on one H100.", "ωB97M-V single point in our DFT code, with a search for lower electronic states, 3 runs (155 to 184 atoms): 77 to 124 s each on one H100.", "search for a molecule's low forms with the learned potential OrbMol-v2, 4 runs (2 to 29 atoms): 14 to 193 s each on 8 vCPUs (AMD EPYC, Intel Xeon).", "r²SCAN+rVV10 relaxation of a molecule in our DFT code, with the learned potential OrbMol-v2 choosing the steps, 4 runs (2 to 29 atoms): 12 to 107 s each on 16 vCPUs (AMD EPYC).", "r²SCAN+rVV10 single point of a molecule in our DFT code, with a search for lower electronic states, 3 runs (2 to 8 atoms): 32 to 57 s each on 8 vCPUs (AMD EPYC).", "rev-vdW-DF2 single point of a molecule in our DFT code, with a search for lower electronic states, 3 runs (2 to 8 atoms): 18 to 25 s each on 8 vCPUs (AMD EPYC).", "RPBE single point of a molecule in our DFT code, with a search for lower electronic states, 3 runs (2 to 8 atoms): 9 to 12 s each on 8 vCPUs (AMD EPYC).", "HSE06-D3(BJ) single point of a molecule in our DFT code, with a search for lower electronic states, 2 runs (2 to 8 atoms): 19 to 28 s each on 8 vCPUs (AMD EPYC).", "ωB97M-V single point of a molecule in our DFT code, with a search for lower electronic states, 2 runs (2 to 8 atoms): 66 to 117 s each on 8 vCPUs (AMD EPYC).", "r²SCAN+rVV10 single point of a molecule in our DFT code, with a search for lower electronic states (29 atoms): 76 s on 16 vCPUs (AMD EPYC).", "rev-vdW-DF2 single point of a molecule in our DFT code, with a search for lower electronic states (29 atoms): 65 s on 16 vCPUs (AMD EPYC).", "RPBE single point of a molecule in our DFT code, with a search for lower electronic states (29 atoms): 38 s on 16 vCPUs (AMD EPYC).", "HSE06-D3(BJ) single point of a molecule in our DFT code, with a search for lower electronic states, 2 runs (5 to 29 atoms): 11 to 16 s each on one H200.", "ωB97M-V single point of a molecule in our DFT code, with a search for lower electronic states (29 atoms): 49 s on one H200.", "ωB97M-V single point of a molecule in our DFT code, with a search for lower electronic states (5 atoms): 17 s on one H100.", "r²SCAN+rVV10 single point of the bulk crystal in our DFT code, with a search for lower electronic states (30 atoms): 32 s on 16 vCPUs (AMD EPYC).", "rev-vdW-DF2 single point of the bulk crystal in our DFT code, with a search for lower electronic states (30 atoms): 13 s on 16 vCPUs (AMD EPYC).", "RPBE single point of the bulk crystal in our DFT code, with a search for lower electronic states (30 atoms): 12 s on 16 vCPUs (AMD EPYC).", "HSE06-D3(BJ) single point of the bulk crystal in our DFT code, with a search for lower electronic states (30 atoms): 26 s on one H200.", "ωB97M-V single point of the bulk crystal in our DFT code, with a search for lower electronic states (30 atoms): 43 s on one H200."]}